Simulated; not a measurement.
{"material": "amorphous Si₅₄La₄₀Zr₆ oxide", "nominal_atomic_percent": {"La": 14.29, "O": 64.29, "Si": 19.29, "Zr": 2.14}, "how_its_cells_were_made": "The learned potential PET-MAD-S 1.6 cooled 6 melts of about 98 atoms (starting temperature 3700 to 4100 K) at 82 to 91 K/ps, with its pressure corrected to DFT's, to 45% of their starting temperature, and then to 300 K in a few ps. VASP, in r²SCAN+rVV10 without spin, then relaxed each glass's atoms and volume at 0 K. Springs kept the hot anions from pairing. So fast a quench leaves more disorder than a real glass has, and the composition may really crystallise or unmix.", "cell": "Number 4 of 6. One cell's values scatter about the glass's.", "atoms_in_the_cell": {"La": 14, "O": 63, "Si": 19, "Zr": 2}, "structure": {"method": "A learned potential's quench, last relaxed in r²SCAN+rVV10 by our DFT code.", "cubic_cell_side_angstrom": 11.114, "positions_angstrom": {"La": [[2.76, 5.48, 4.53], [6.51, 3.25, 0.11], [1.07, 6.09, 1.08], [10.85, 9.09, 2.54], [6.18, 8.07, 9.93], [0.51, 1.22, 4.88], [9.46, 5.48, 8.74], [1.86, 3.82, 9.06], [8.22, 10.83, 0.65], [8.68, 3.26, 3.3], [7.98, 6.92, 5.3], [1.19, 8.73, 7.63], [5.57, 7.51, 2.28], [1.06, 0.25, 10.63]], "O": [[5.0, 5.68, 3.57], [7.47, 7.39, 0.72], [7.96, 6.26, 3.01], [8.55, 2.23, 1.1], [3.55, 9.1, 5.53], [1.22, 3.81, 5.25], [0.9, 10.98, 6.97], [10.24, 0.72, 3.11], [8.66, 4.89, 0.79], [10.53, 10.42, 0.61], [2.73, 5.6, 10.52], [4.54, 6.82, 6.4], [9.58, 9.71, 7.57], [8.58, 3.4, 9.53], [3.93, 10.33, 3.23], [10.27, 1.64, 10.05], [5.15, 10.08, 9.72], [11.08, 4.74, 10.38], [7.77, 1.26, 3.85], [7.95, 4.97, 6.96], [1.99, 1.86, 3.06], [7.36, 10.91, 6.64], [8.33, 9.3, 9.89], [2.12, 1.58, 8.53], [5.44, 0.84, 5.11], [2.31, 4.38, 2.26], [5.86, 9.93, 1.38], [1.63, 8.36, 1.13], [5.36, 4.42, 7.02], [3.2, 10.42, 7.82], [9.26, 1.24, 7.74], [0.76, 6.55, 3.51], [9.93, 2.92, 5.36], [2.81, 1.18, 5.81], [3.33, 7.75, 3.35], [7.58, 1.09, 9.89], [2.08, 9.14, 9.84], [1.18, 7.06, 6.01], [6.81, 4.27, 4.83], [5.26, 0.74, 7.72], [8.56, 9.89, 3.0], [3.22, 10.42, 0.71], [1.48, 9.79, 4.03], [4.68, 1.22, 1.99], [4.15, 7.96, 0.25], [10.01, 7.99, 4.81], [10.48, 7.76, 8.89], [4.81, 6.17, 8.97], [5.47, 5.59, 0.32], [6.38, 3.62, 2.4], [10.22, 5.53, 5.38], [9.54, 11.0, 5.35], [1.24, 2.48, 0.5], [8.04, 7.5, 8.03], [2.88, 5.11, 7.39], [10.02, 7.08, 1.42], [4.42, 3.72, 9.96], [11.0, 4.22, 7.54], [4.37, 3.33, 4.21], [6.98, 2.42, 6.71], [10.96, 3.56, 2.22], [6.08, 8.25, 4.87], [5.37, 9.09, 7.38]], "Si": [[8.55, 6.41, 1.47], [4.38, 5.61, 7.49], [4.78, 10.4, 8.23], [1.44, 3.04, 2.06], [2.82, 8.86, 0.15], [8.94, 11.03, 6.86], [0.02, 6.85, 4.9], [6.25, 0.98, 6.47], [4.93, 8.37, 5.98], [10.89, 4.09, 5.92], [2.33, 0.59, 7.27], [4.31, 5.28, 10.37], [6.8, 3.99, 6.46], [9.09, 8.59, 8.67], [4.52, 10.75, 1.69], [5.62, 4.21, 3.65], [8.88, 0.13, 3.81], [8.84, 1.8, 9.21], [2.96, 9.17, 3.98]], "Zr": [[10.12, 3.24, 0.29], [3.94, 1.4, 3.98]]}}, "density": {"method": "The volume that VASP's r²SCAN+rVV10 gave after the learned potential's quench.", "known_error": "It was 4% from the measured density (root mean square) in 45 oxide glasses and dense films.", "g_per_cm3": 4.44}, "thermal_conductivity": {"method": "Calculated by the harmonic theory of Allen and Feldman, in r²SCAN+rVV10 without spin, by our plane-wave PAW DFT code. That relaxed the cell's atoms again at its volume, to 0.003 eV/Å, and found its force constants by perturbation theory, at 500 eV and Γ. They were interpolated to 4×4×4 wavevectors, with the long-ranged forces of the Born charges. A mode's diffusivity sums its couplings to the others by the heat flux, and we gave that sum's delta function a Gaussian's standard deviation of 1.2 meV, which is four spacings of the lower half of the modes. The modes have Bose–Einstein statistics, and the structure is frozen at every temperature. Anharmonicity, the long free paths of sound waves, any electrons' heat and a film's interfaces are left out.", "known_error": "It usually reads low, and it failed its check on films. For about 55 bulk oxide glasses at room temperature, it gave a median 0.8 of the measured value, and 0.65 to 1.1 for eight in ten. About a quarter of those were measured as diffusivities, which we multiplied by our own heat capacities. For 19 oxide and nitride films the median was 0.8 too, but that range was 0.5 to 1.6, and it predicted the changes between one laboratory's films no better than assuming none. In–Zn and In–Ga–Zn oxides read 0.45 to 0.75, and no oxide of Hf or Zr could be checked. Other temperatures are nearly unchecked, and the cold values can be much lower still, as Si₃N₄'s was at 100 K.", "at_300_k_w_per_m_k": 0.639, "along_x_y_and_z_at_300_k_w_per_m_k": [0.626, 0.641, 0.65], "by_temperature_w_per_m_k": {"100 K": 0.358, "150 K": 0.471, "200 K": 0.547, "250 K": 0.6, "300 K": 0.639, "400 K": 0.691, "500 K": 0.722, "600 K": 0.742}}, "dielectric_response": {"method": "Perturbation theory in r²SCAN+rVV10 by our DFT code, on a shifted 2×2×2 mesh, with the ions' part from the harmonic modes at Γ. One soft mode can dominate that part in a cell.", "known_error": "These weren't themselves checked against measurements. In 356 oxide cells both constants were a median 2% above those of a method in VASP, whose static constant erred by about 25% against measured oxides. That one was 1.6 to 1.8 times too high for five of nine films with much La or Zr, and only 0.4 to 0.6 of the four highest measured constants, those of Nb₂O₅, SrTa₂O₆, LaLuO₃ and a bismuth borate.", "electronic_dielectric_constant": 3.22, "static_dielectric_constant": 12.8, "mean_born_charges_e": {"La": 4.01, "O": -2.02, "Si": 3.26, "Zr": 4.62}}, "run_times": ["r²SCAN+rVV10 relaxation, perturbation theory with a field and Allen–Feldman sums in our DFT code (98 atoms): 435 s on 16 vCPUs (AMD EPYC)."]}